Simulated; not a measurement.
{"formula": "CaYNiS3", "space_group": "Cmcm", "property": "relaxed structure and formation energy", "method": {"name": "r²SCAN", "program": "dft", "known_error": "On magnetic metals in our tests, it missed measured formation enthalpies by 0.08 eV per atom and volumes by 2% on average. Its competing phases and elements may have used any of our builds. Put on one zero, their energies agreed within 0.13 meV per atom in nine of ten, but about one magnetic run in fifty ended in another state."}, "notes": ["A learned potential took the relaxation's first steps, and DFT finished it. No distortion of lower symmetry was looked for, except any that an order of spins or orbitals brings, so the crystal may be unstable against one.", "The hull is built from a list of measured and predicted phases of these elements, in the same method. Most of those were relaxed by a learned potential and then loosely by DFT, which in a few left the potential's cell as it was.", "In our tests the cohesive energies of 22 transition metals missed by 0.4 eV per atom on average, and a compound carries its elements' errors in proportion.", "The states at the Fermi level are averaged over about 0.1 eV.", "A label such as S1 counts that element's sites, in the structure's order.", "Our list of phases has no other structure of this formula, so none was compared.", "Without a U, r²SCAN can turn an insulating sulfide or selenide with moments into a metal, as r²SCAN did GaV₄S₈ in our tests, though most such metals had no gap in HSE06 either.", "r²SCAN can give a metal moments that are too large, or that the real one lacks, and can choose the wrong order."], "caution": "Some of these results are doubtful; see the notes after them.", "structure": {"cell": {"a": 3.819, "b": 12.56, "c": 10.201}, "sites": [["Ca", "4c", 0, 0.2456, 0.25], ["Y", "4a", 0, 0, 0], ["Ni", "4c", 0, 0.5157, 0.25], ["S", "4c", 0, 0.9144, 0.25], ["S", "8f", 0, 0.3616, 0.5824]], "relaxed_in": "r²SCAN", "before_relaxation": {"source": "a calculated one from the Alexandria database", "space_group": "Cmcm", "cell": {"a": 3.805, "b": 12.602, "c": 10.247}, "sites": [["Ca", "4c", 0, 0.2457, 0.25], ["Y", "4a", 0, 0, 0], ["Ni", "4c", 0, 0.5169, 0.25], ["S", "4c", 0, 0.9157, 0.25], ["S", "8f", 0, 0.3601, 0.582]]}}, "values": {"formation_energy_eV_per_atom": -1.832, "energy_above_hull_meV_per_atom": 83, "cohesive_energy_eV_per_atom": 5.12, "band_gap_eV": 0.0, "states_at_fermi_level_per_eV_per_atom": 0.33, "unenhanced_sommerfeld_coefficient_mJ_per_K2_per_mol_of_atoms": 0.78, "density_g_per_cm3": 3.85, "volume_Å3_per_atom": 20.39, "magnetic_order": "ferromagnetic", "kind_of_order_is_decided_in_this_method": false, "net_moment_μB_per_formula_unit": 1.0, "dimensions_of_bonding": 3, "is_polar": false, "nearest_neighbours_Å": {"Ni–S": 2.29, "Y–S": 2.72, "Ca–S": 2.85}, "neighbours": {"Ca": "8 S (2 at 2.85, 4 at 2.90 and 2 at 3.69 Å) and 3 Ni (1 at 3.39 and 2 at 3.46 Å) [1 more S at 4.16 Å]", "Y": "6 S (4 at 2.72 and 2 at 2.77 Å) and 4 Ni at 3.19 Å [YS₆ octahedron]", "Ni": "4 S (2 at 2.29 and 2 at 2.30 Å) and 4 Y at 3.19 Å [NiS₄ tetrahedron, angles 96 to 113°]", "S1": "2 Ni at 2.29 Å (113° apart), 2 Y at 2.77 Å and 2 Ca at 2.85 Å", "S2": "1 Ni at 2.30 Å, 2 Y at 2.72 Å and 3 Ca (2 at 2.90 and 1 at 3.69 Å)"}, "shortest_distances_of_other_pairs_Å": {"Ca–Ca": 3.82, "Y–Y": 3.82, "Ni–Ni": 3.82}, "lowest_mixture_of_other_formulas": [{"formula": "CaY2S4", "space_group": "Pnma", "share_of_atoms": 0.583, "formation_energy_eV_per_atom": -2.424, "structure_is_from": "the Materials Project"}, {"formula": "Ni3S2", "space_group": "R32", "share_of_atoms": 0.208, "formation_energy_eV_per_atom": -0.432, "structure_is_from": "the Materials Project"}, {"formula": "CaS", "space_group": "Fm-3m", "share_of_atoms": 0.167, "formation_energy_eV_per_atom": -2.461, "structure_is_from": "the Materials Project"}, {"formula": "Ni", "share_of_atoms": 0.042}], "energy_above_that_mixture_meV_per_atom": 83}, "notes_on_the_results": {"notes": ["In a separate calculation of its elastic constants at 0 K, a strain lowered the structure's energy, so it came out mechanically unstable. These values are for it undistorted.", "Through its 8 S, Ca shares faces with 2 Ca, edges with 4 Ca, 6 Y and 3 Ni, and corners with 4 Y and 4 Ni. Through its 6 S, Y shares edges with 6 Ca, 2 Y and 4 Ni, and corners with 4 Ca and 2 Y (Y–S–Y 134°). Through its 4 S, Ni shares edges with 3 Ca and 4 Y, and corners with 4 Ca and 2 Ni (Ni–S–Ni 113°).", "The formation energy is relative to fcc Ca, hcp Y (ferromagnetic in r²SCAN, unlike the real metal; the moments lower that metal by about 40 meV per Y atom), ferromagnetic fcc Ni and orthorhombic S₈.", "The magnetic order is undecided, since the lowest states are too close to rank with confidence."]}, "run_times": {"relaxation_and_ground_state": ["The learned potential PET-OMat, first guess at the structure, which DFT may not use (12 atoms): 9 s on 4 vCPUs (AMD EPYC).", "r²SCAN single point, 6 runs (12 atoms): from 12 s (144 k-points, light settings) to 45 s (144 k-points, spin-polarised, light settings) on 4 vCPUs (AMD EPYC), summing to 2.4 min.", "r²SCAN single point, 11 runs (spin-polarised): from 9 s (12 atoms, 180 k-points, light settings) to 2.1 min (24 atoms, 90 k-points, light settings) on 16 vCPUs (AMD EPYC), summing to 6.3 min.", "r²SCAN relaxation, 2 runs (spin-polarised): 19 s (12 atoms, 160 k-points, 6 steps) and 81 s (24 atoms, 80 k-points, 9 steps) on 16 vCPUs (AMD EPYC).", "r²SCAN single point with band energies, 3 runs (12 atoms, 432 k-points, spin-polarised): from 17 s (bands at 7 k-points) to 36 s (bands at 168 k-points) on 16 vCPUs (AMD EPYC), summing to 75 s.", "Together these used 2.6 vCPU-hours."]}}